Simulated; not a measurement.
{"material": "Tl on CdS(10-10)", "family": "semiconductors under one contact", "design": {"semiconductor": "CdS", "face": "(10-10)", "contact": "Tl"}, "name": "Tl on CdS(10-10)", "semiconductor": "CdS", "semiconductor_face": "(10-10)", "contact": "Tl", "contact_structure": "hcp", "contact_space_group": "P6_3/mmc", "spin": "none, so any magnetic order is left out", "terminating_element": null, "segregated_element": null, "method": "Periodic cells of alternating semiconductor and contact, each with two interfaces and its own orientation of the contact, which takes the strain. The learned potential PET-MAD chose each cell's endings and arrangement. Our DFT code then relaxed all but the semiconductor's middle in r²SCAN (PAW, 480 eV). A barrier joins r²SCAN's Fermi level to the bulk's HSE06 band edges through the electrostatic potential in that middle, with spin–orbit coupling in the valence edge. It and the interface energy are means of the cell's two interfaces. The interface energy is against the bulk semiconductor and the strained contact, whose strain energy is the learned potential's, at the chemical potentials given, which are in the middle of any range that is left free, and against the pure element for any added atoms. That with no reservoir has each cell at the potentials that favour it least, of those that the two crystals allow. A relaxation has settled once its forces are under 0.12 eV/Å and the next step promises under 0.03 eV, or once they are under 0.35 eV/Å and two steps have gained under 0.03 eV.", "check_against_measurements": {"summary": "The calculated electron barriers were compared with 84 published values, for cleanly laid metals and a few silicides on 16 semiconductors, and their difference between two semiconductors under one contact was 0.42 eV off (root mean square), or 0.38 eV without two partly finished cases. Diamond, SiC, GaN and ZnO were then set aside, as their barriers had been 0.6 to 1.2 eV off in separate checks of changing the contact, and on the other eleven it was 0.30 eV off, against 0.58 eV for predicting none, with barriers that were 0.16 eV too low on average, and nearly 0.4 eV on ZnS, ZnTe and CdTe. The difference between two contacts on one III–V crystal was worse than predicting none, and so was that between two nitrides or other such compounds on Si or Ge. On Ge, counting a later comparison, six of the seven contacts that were calculated under 0.35 eV measure 0.49 to 0.60. The ordered alloys, InAs, GaSb, AlSb, AlP, BP, BAs, BeTe, CdSe, the polar faces of CdS, compound contacts on any of these but Si and Ge, hole barriers, interface energies and the effect of changing the face are unchecked.", "properties": {"electron barrier": {"bar": "missed, with an error in a change of 0.42 eV, against a bar of 0.40 and 1.50 for predicting no change, once two partly finished cases are counted", "least_change_taken_as_resolved": "0.45 eV"}}, "failed": {"a barrier's change between two contacts on one III–V crystal": "an error in a change of 0.22 eV, against a bar of 0.40 and 0.17 for predicting no change", "a barrier's change between two nitrides or other such compounds on Si or Ge": "an error in a change of 0.36 eV, against a bar of 0.40 and 0.26 for predicting no change"}}, "notes": ["every interface is clean and at 0 K; the search lets the outer 3 to 4 Å of each crystal mix, which for a reactive metal can take up most or all of the contact, as that may be only 11 Å thick", "the search is short and can miss the lowest arrangement, and the barriers have no image lowering or band bending", "the k-mesh is shifted to leave out the zone's centre, so states at a band's very edge aren't sampled; a negative barrier means that the Fermi level lies in the band, and its size is rough", "VASP supplied the band edges' small steps from the k-mesh to the true extrema, and the spin–orbit shift"], "caution": "Some of these results are doubtful; see the notes after them.", "electron_barrier_eV": 0.6, "hole_barrier_eV": 1.56, "hse06_band_gap_eV": 2.16, "interface_energy_J_per_m2": 0.23, "interface_energy_with_no_reservoir_J_per_m2": 0.71, "values_are": "means over the cells", "cells_without_a_result": 0, "barrier_standard_error_eV": 0.1, "barrier_standard_error_is": "from the difference between a cell's two interfaces", "chemical_potentials_against_the_elements_eV": {"Cd": -0.81, "S": -0.81, "Tl": 0.0}, "cells": [{"contact_face": "(0001)", "contact_strains_percent": [2.2, -4.1], "area_angstrom2": 84.8, "formula": "Cd38S45Tl47", "electron_barrier_eV": 0.64, "hole_barrier_eV": 1.53, "interface_energy_J_per_m2": 0.21, "rough_electron_barriers_at_the_semiconductors_upper_and_lower_faces_from_the_field_in_its_middle_eV": [0.58, 0.69], "k_mesh": [4, 2, 1], "largest_force_eV_per_angstrom": 0.034, "relaxation_settled": true, "thickest_mixed_layer_angstrom": 2.8, "contact_atoms": 47, "contact_atoms_over_3.6_angstrom_from_the_semiconductors": 28, "structure_from_the_learned_potential": {"lattice_angstrom": [[0.0, 6.778, 0.0], [-12.511, 0.0, 0.0], [-5.224, -0.859, 42.32]], "species": ["Tl", "Tl", "Tl", "Tl", "Tl", "Tl", "Tl", "Tl", "S", "Tl", "Tl", "S", "Tl", "Tl", "Tl", "Tl", "Tl", "S", "S", "S", "Cd", "S", "S", "Cd", "S", "Cd", "Cd", "Cd", "S", "Cd", "S", "Cd", "S", "Cd", "S", "Cd", "S", "Cd", "S", "Cd", "S", "Cd", "S", "Cd", "S", "Cd", "S", "Cd", "S", "Cd", "S", "Cd", "S", "Cd", "S", "Cd", "S", "Cd", "S", "Cd", "S", "Cd", "S", "Cd", "S", "Cd", "S", "Cd", "S", "Cd", "S", "Cd", "S", "Cd", "S", "Cd", "S", "Cd", "S", "Cd", "S", "Cd", "Cd", "Cd", "S", "S", "S", "S", "S", "Cd", "S", "Cd", "Cd", "Cd", "S", "S", "S", "Tl", "Tl", "Tl", "Tl", "S", "Tl", "Tl", "Tl", "Tl", "Tl", "Tl", "Tl", "Tl", "Tl", "Tl", "Tl", "Tl", "Tl", "Tl", "Tl", "Tl", "Tl", "Tl", "Tl", "Tl", "Tl", "Tl", "Tl", "Tl", "Tl", "Tl", "Tl", "Tl"], "cartesian_positions_angstrom": [[-6.366, 2.805, -17.182], [-6.536, 6.196, -17.112], [-3.407, 4.258, -16.863], [-0.353, 2.715, -16.796], [-9.465, 4.424, -16.88], [-0.256, 6.13, -16.621], [-3.544, 0.859, -16.606], [-9.62, 1.14, -16.591], [-10.608, 5.924, -14.804], [-7.212, 1.954, -14.004], [-2.189, 5.575, -13.774], [-4.563, 0.672, -13.733], [-5.975, 4.973, -13.799], [-10.701, 3.24, -13.598], [-2.22, 2.364, -13.378], [-12.351, 0.226, -12.074], [-8.441, 6.71, -11.995], [-8.374, 3.947, -11.63], [-4.156, 4.221, -11.522], [-12.466, 4.166, -11.494], [-4.266, 0.017, -11.124], [-2.096, 0.89, -10.252], [-10.397, 0.763, -10.25], [-6.28, 3.342, -10.245], [-6.394, 0.805, -10.16], [-10.411, 3.331, -10.152], [-2.03, 3.451, -10.154], [-2.084, 0.065, -7.846], [-6.254, 4.221, -7.859], [-10.438, -0.016, -7.841], [-10.414, 4.209, -7.799], [-6.278, 6.784, -7.771], [-2.091, 4.275, -7.79], [-8.316, 3.383, -6.615], [-8.376, 0.831, -6.606], [-4.187, 3.399, -6.623], [-4.174, 0.844, -6.614], [-12.512, 3.395, -6.615], [-12.507, 0.841, -6.626], [-4.17, 0.003, -4.214], [-4.17, 4.226, -4.214], [-12.511, 0.003, -4.214], [-12.511, 4.226, -4.214], [-8.341, 0.003, -4.214], [-8.341, 4.226, -4.214], [-6.256, 3.392, -3.01], [-6.256, 0.837, -3.01], [-2.085, 3.392, -3.01], [-2.085, 0.837, -3.01], [-10.426, 3.392, -3.01], [-10.426, 0.837, -3.01], [-2.085, 0.003, -0.602], [-2.085, 4.226, -0.602], [-10.426, 0.003, -0.602], [-10.426, 4.226, -0.602], [-6.256, 0.003, -0.602], [-6.256, 4.226, -0.602], [-4.17, 3.392, 0.602], [-4.17, 0.837, 0.602], [-12.511, 3.392, 0.602], [-12.511, 0.837, 0.602], [-8.341, 3.392, 0.602], [-8.341, 0.837, 0.602], [-12.511, 0.003, 3.01], [-12.511, 4.226, 3.01], [-8.341, 0.003, 3.01], [-8.341, 4.226, 3.01], [-4.17, 0.003, 3.01], [-4.17, 4.226, 3.01], [-2.085, 3.392, 4.214], [-2.085, 0.837, 4.214], [-10.426, 3.392, 4.214], [-10.426, 0.837, 4.214], [-6.256, 3.392, 4.214], [-6.256, 0.837, 4.214], [-10.447, 0.015, 6.61], [-10.44, 4.239, 6.615], [-6.226, 0.017, 6.619], [-6.228, 4.238, 6.617], [-2.111, 0.003, 6.615], [-2.072, 4.224, 6.613], [0.001, 3.374, 7.812], [-4.144, 3.386, 7.807], [-8.338, 3.445, 7.776], [-8.341, 0.889, 7.766], [-4.169, 0.829, 7.888], [-12.531, 0.824, 7.819], [-4.095, 4.211, 10.208], [-0.01, 4.169, 10.215], [-8.386, 0.121, 10.142], [-8.318, 4.318, 10.177], [-0.046, 6.729, 10.184], [-4.197, -0.012, 10.292], [-6.228, 3.436, 11.249], [-6.309, 0.855, 11.55], [-2.079, 0.595, 11.656], [-10.478, 0.777, 11.502], [-10.418, 3.633, 11.871], [-2.029, 3.433, 11.945], [-8.335, 6.052, 13.441], [0.124, 0.601, 13.726], [-5.989, 4.146, 13.794], [-4.578, 1.694, 13.878], [-3.308, 5.458, 14.111], [-12.327, 4.069, 14.42], [-8.371, 2.487, 14.205], [-7.138, 5.069, 16.698], [-1.126, 2.022, 16.807], [-10.318, 0.113, 16.803], [-1.046, 5.482, 17.123], [-4.162, 3.5, 17.143], [-4.184, 0.115, 17.203], [-7.129, 1.663, 17.194], [-10.252, 3.52, 16.949], [-5.42, 5.238, 19.932], [-5.331, 1.856, 20.06], [-2.25, 3.69, 19.846], [-11.578, 5.193, 19.716], [-2.274, 0.311, 19.857], [-11.629, 1.798, 19.57], [-8.43, 3.47, 19.775], [-8.487, 0.049, 19.752], [-7.285, 5.177, 22.722], [-7.379, 1.758, 22.669], [-4.175, 3.529, 22.777], [-1.09, 5.369, 22.524], [-4.131, 0.124, 22.808], [-0.962, 1.956, 22.424], [-10.385, 3.637, 22.445], [-10.391, 0.217, 22.44]]}, "structure_relaxed_in_r2scan": {"lattice_angstrom": [[0.0, 6.778, 0.0], [-12.511, 0.0, 0.0], [-5.144, -0.938, 42.104]], "species": ["Tl", "Tl", "Tl", "Tl", "Tl", "Tl", "Tl", "Tl", "S", "Tl", "Tl", "S", "Tl", "Tl", "Tl", "Tl", "Tl", "S", "S", "S", "Cd", "S", "S", "Cd", "S", "Cd", "Cd", "Cd", "S", "Cd", "S", "Cd", "S", "Cd", "S", "Cd", "S", "Cd", "S", "Cd", "S", "Cd", "S", "Cd", "S", "Cd", "S", "Cd", "S", "Cd", "S", "Cd", "S", "Cd", "S", "Cd", "S", "Cd", "S", "Cd", "S", "Cd", "S", "Cd", "S", "Cd", "S", "Cd", "S", "Cd", "S", "Cd", "S", "Cd", "S", "Cd", "S", "Cd", "S", "Cd", "S", "Cd", "Cd", "Cd", "S", "S", "S", "S", "S", "Cd", "S", "Cd", "Cd", "Cd", "S", "S", "S", "Tl", "Tl", "Tl", "Tl", "S", "Tl", "Tl", "Tl", "Tl", "Tl", "Tl", "Tl", "Tl", "Tl", "Tl", "Tl", "Tl", "Tl", "Tl", "Tl", "Tl", "Tl", "Tl", "Tl", "Tl", "Tl", "Tl", "Tl", "Tl", "Tl", "Tl", "Tl", "Tl"], "cartesian_positions_angstrom": [[-6.34, 2.849, -17.142], [-6.473, 6.214, -17.139], [-3.454, 4.329, -16.842], [-0.399, 2.806, -16.75], [-9.56, 4.345, -16.911], [-0.244, 6.195, -16.55], [-3.532, 0.967, -16.638], [-9.569, 1.031, -16.628], [-10.547, 5.863, -14.79], [-7.119, 1.926, -13.969], [-2.24, 5.566, -13.923], [-4.47, 0.652, -13.734], [-5.995, 4.994, -13.864], [-10.704, 3.184, -13.606], [-2.138, 2.378, -13.433], [-12.402, 0.176, -12.068], [-8.48, 6.723, -11.997], [-8.376, 3.924, -11.654], [-4.174, 4.208, -11.547], [-12.5, 4.122, -11.515], [-4.251, -0.003, -11.138], [-2.098, 0.876, -10.226], [-10.438, 0.752, -10.238], [-6.28, 3.341, -10.251], [-6.381, 0.797, -10.166], [-10.418, 3.317, -10.177], [-2.075, 3.438, -10.158], [-2.09, 0.054, -7.828], [-6.265, 4.22, -7.857], [-10.445, -0.028, -7.839], [-10.421, 4.199, -7.814], [-6.286, 6.778, -7.778], [-2.097, 4.268, -7.788], [-8.328, 3.376, -6.615], [-8.378, 0.829, -6.606], [-4.196, 3.394, -6.622], [-4.186, 0.845, -6.609], [-12.515, 3.388, -6.615], [-12.512, 0.84, -6.617], [-4.17, 0.003, -4.214], [-4.17, 4.226, -4.214], [-12.511, 0.003, -4.214], [-12.511, 4.226, -4.214], [-8.341, 0.003, -4.214], [-8.341, 4.226, -4.214], [-6.256, 3.392, -3.01], [-6.256, 0.837, -3.01], [-2.085, 3.392, -3.01], [-2.085, 0.837, -3.01], [-10.426, 3.392, -3.01], [-10.426, 0.837, -3.01], [-2.085, 0.003, -0.602], [-2.085, 4.226, -0.602], [-10.426, 0.003, -0.602], [-10.426, 4.226, -0.602], [-6.256, 0.003, -0.602], [-6.256, 4.226, -0.602], [-4.17, 3.392, 0.602], [-4.17, 0.837, 0.602], [-12.511, 3.392, 0.602], [-12.511, 0.837, 0.602], [-8.341, 3.392, 0.602], [-8.341, 0.837, 0.602], [-12.511, 0.003, 3.01], [-12.511, 4.226, 3.01], [-8.341, 0.003, 3.01], [-8.341, 4.226, 3.01], [-4.17, 0.003, 3.01], [-4.17, 4.226, 3.01], [-2.085, 3.392, 4.214], [-2.085, 0.837, 4.214], [-10.426, 3.392, 4.214], [-10.426, 0.837, 4.214], [-6.256, 3.392, 4.214], [-6.256, 0.837, 4.214], [-10.448, 0.006, 6.617], [-10.435, 4.234, 6.615], [-6.221, 0.014, 6.625], [-6.231, 4.239, 6.616], [-2.106, -0.004, 6.621], [-2.081, 4.221, 6.612], [-0.001, 3.367, 7.815], [-4.152, 3.391, 7.83], [-8.336, 3.446, 7.801], [-8.338, 0.888, 7.769], [-4.162, 0.833, 7.891], [-12.53, 0.816, 7.834], [-4.102, 4.212, 10.226], [-0.004, 4.17, 10.204], [-8.349, 0.114, 10.15], [-8.315, 4.315, 10.194], [-0.032, 6.726, 10.218], [-4.17, -0.008, 10.306], [-6.231, 3.451, 11.307], [-6.273, 0.862, 11.561], [-2.059, 0.595, 11.704], [-10.445, 0.775, 11.513], [-10.429, 3.656, 11.903], [-1.992, 3.468, 11.983], [-8.254, 6.2, 13.489], [0.166, 0.701, 13.719], [-6.038, 4.125, 13.852], [-4.588, 1.713, 13.976], [-3.358, 5.429, 14.106], [-12.13, 4.23, 14.663], [-8.479, 2.622, 14.385], [-7.193, 4.98, 16.794], [-1.074, 2.061, 16.672], [-10.382, 0.08, 16.689], [-1.16, 5.587, 17.087], [-4.215, 3.482, 17.196], [-4.323, 0.146, 17.198], [-7.285, 1.498, 17.213], [-10.234, 3.514, 17.176], [-5.407, 5.262, 19.958], [-5.394, 1.866, 19.991], [-2.148, 3.613, 19.752], [-11.642, 5.196, 19.71], [-2.323, 0.253, 19.792], [-11.693, 1.705, 19.524], [-8.412, 3.474, 19.832], [-8.526, 0.008, 19.759], [-7.28, 5.201, 22.662], [-7.341, 1.805, 22.574], [-4.202, 3.57, 22.585], [-1.116, 5.312, 22.413], [-4.185, 0.167, 22.684], [-0.984, 1.86, 22.321], [-10.376, 3.566, 22.303], [-10.376, 0.177, 22.308]]}}, {"contact_face": "(10-11)", "contact_strains_percent": [-1.6, -4.1], "area_angstrom2": 84.8, "formula": "Cd37S43Tl41", "electron_barrier_eV": 0.65, "hole_barrier_eV": 1.51, "interface_energy_J_per_m2": 0.22, "k_mesh": [4, 2, 1], "largest_force_eV_per_angstrom": 0.072, "relaxation_settled": true, "thickest_mixed_layer_angstrom": 1.9, "contact_atoms": 41, "contact_atoms_over_3.6_angstrom_from_the_semiconductors": 25, "structure_from_the_learned_potential": {"lattice_angstrom": [[0.0, 6.778, 0.0], [-12.511, 0.0, 0.0], [0.158, 1.276, 39.455]], "species": ["Tl", "Tl", "Tl", "Tl", "Tl", "Tl", "Tl", "Tl", "Tl", "Tl", "Tl", "Tl", "Tl", "Tl", "Tl", "Tl", "Tl", "S", "S", "S", "Cd", "Cd", "S", "Cd", "S", "S", "S", "S", "S", "Cd", "Cd", "Cd", "Cd", "S", "Cd", "S", "Cd", "S", "Cd", "S", "Cd", "S", "Cd", "S", "Cd", "S", "Cd", "S", "Cd", "S", "Cd", "S", "Cd", "S", "Cd", "S", "Cd", "S", "Cd", "S", "Cd", "S", "Cd", "S", "Cd", "S", "Cd", "S", "Cd", "S", "Cd", "S", "Cd", "S", "Cd", "S", "Cd", "S", "Cd", "S", "Cd", "Cd", "Cd", "S", "S", "S", "S", "Cd", "S", "S", "Cd", "Cd", "Cd", "S", "S", "S", "Tl", "Tl", "Tl", "S", "Tl", "Tl", "Tl", "Tl", "Tl", "Tl", "Tl", "Tl", "Tl", "Tl", "Tl", "Tl", "Tl", "Tl", "Tl", "Tl", "Tl", "Tl", "Tl", "Tl", "Tl"], "cartesian_positions_angstrom": [[-4.973, 2.374, -17.239], [-11.416, 5.137, -16.752], [-11.117, 1.695, -16.684], [-4.779, 5.702, -16.744], [-8.23, 6.559, -16.867], [-1.904, 3.9, -17.136], [-1.779, 0.608, -17.054], [-8.168, 3.267, -16.475], [-6.326, 0.952, -14.491], [-12.702, 2.725, -13.999], [-3.44, 2.524, -14.091], [-6.335, 4.368, -13.727], [-2.134, 5.772, -14.145], [-10.067, 5.085, -13.522], [-8.42, 0.796, -12.009], [-12.529, 0.284, -11.898], [-4.212, 0.22, -11.855], [-8.352, 3.819, -11.64], [-12.502, 4.18, -11.544], [-4.181, 4.117, -11.594], [-10.48, 3.375, -10.168], [-2.092, 3.407, -10.242], [-10.484, 0.817, -10.171], [-6.202, 3.36, -10.182], [-6.293, 0.803, -10.216], [-2.103, 0.856, -10.198], [-10.422, 4.232, -7.805], [-2.088, 4.237, -7.846], [-6.253, 4.228, -7.823], [-10.431, 0.006, -7.779], [-6.253, 0.006, -7.812], [-2.086, 6.793, -7.814], [-8.334, 3.389, -6.612], [-8.336, 0.837, -6.615], [-4.161, 3.395, -6.62], [-4.174, 0.839, -6.616], [-12.524, 3.4, -6.621], [-12.522, 0.845, -6.607], [-4.17, 0.003, -4.214], [-4.17, 4.226, -4.214], [-12.511, 0.003, -4.214], [-12.511, 4.226, -4.214], [-8.341, 0.003, -4.214], [-8.341, 4.226, -4.214], [-6.256, 3.392, -3.01], [-6.256, 0.837, -3.01], [-2.085, 3.392, -3.01], [-2.085, 0.837, -3.01], [-10.426, 3.392, -3.01], [-10.426, 0.837, -3.01], [-2.085, 0.003, -0.602], [-2.085, 4.226, -0.602], [-10.426, 0.003, -0.602], [-10.426, 4.226, -0.602], [-6.256, 0.003, -0.602], [-6.256, 4.226, -0.602], [-4.17, 3.392, 0.602], [-4.17, 0.837, 0.602], [-12.511, 3.392, 0.602], [-12.511, 0.837, 0.602], [-8.341, 3.392, 0.602], [-8.341, 0.837, 0.602], [-12.511, 0.003, 3.01], [-12.511, 4.226, 3.01], [-8.341, 0.003, 3.01], [-8.341, 4.226, 3.01], [-4.17, 0.003, 3.01], [-4.17, 4.226, 3.01], [-2.085, 3.392, 4.214], [-2.085, 0.837, 4.214], [-10.426, 3.392, 4.214], [-10.426, 0.837, 4.214], [-6.256, 3.392, 4.214], [-6.256, 0.837, 4.214], [-10.393, 0.001, 6.613], [-10.43, 4.224, 6.61], [-6.275, 0.012, 6.619], [-6.267, 4.232, 6.619], [-2.067, 0.009, 6.611], [-2.07, 4.232, 6.619], [-12.504, 3.376, 7.806], [-8.356, 3.378, 7.794], [-4.164, 3.432, 7.792], [-4.167, 0.874, 7.788], [0.022, 0.826, 7.809], [-8.336, 0.822, 7.885], [-8.411, 4.201, 10.193], [0.046, 6.739, 10.172], [0.025, 4.173, 10.206], [-4.188, 4.289, 10.199], [-4.12, 0.093, 10.167], [-8.329, 6.752, 10.291], [-6.296, 3.396, 11.232], [-6.211, 0.825, 11.552], [-2.031, 0.757, 11.519], [-10.436, 0.597, 11.658], [-10.463, 3.429, 11.942], [-2.058, 3.625, 11.878], [-4.249, 5.917, 13.472], [-6.554, 4.1, 13.787], [-0.137, 0.358, 13.678], [-7.905, 1.602, 13.92], [-9.197, 5.376, 14.168], [-4.126, 2.367, 14.122], [-0.176, 3.818, 14.492], [-8.769, 3.184, 17.109], [-2.27, -0.426, 16.6], [-5.648, 4.378, 16.772], [-2.29, 2.971, 16.968], [-8.453, 6.585, 17.362], [-5.415, 0.968, 17.023], [0.87, 1.58, 16.789], [-11.539, 5.12, 17.23], [-9.714, 4.832, 20.094], [-9.992, 1.404, 19.855], [-3.488, 5.0, 19.453], [-3.592, 1.58, 19.699], [-0.304, 3.435, 19.739], [-0.55, 0.098, 19.632], [-6.55, 6.128, 20.075], [-6.847, 2.742, 19.787]]}, "structure_relaxed_in_r2scan": {"lattice_angstrom": [[0.0, 6.778, 0.0], [-12.511, 0.0, 0.0], [0.035, 1.423, 39.359]], "species": ["Tl", "Tl", "Tl", "Tl", "Tl", "Tl", "Tl", "Tl", "Tl", "Tl", "Tl", "Tl", "Tl", "Tl", "Tl", "Tl", "Tl", "S", "S", "S", "Cd", "Cd", "S", "Cd", "S", "S", "S", "S", "S", "Cd", "Cd", "Cd", "Cd", "S", "Cd", "S", "Cd", "S", "Cd", "S", "Cd", "S", "Cd", "S", "Cd", "S", "Cd", "S", "Cd", "S", "Cd", "S", "Cd", "S", "Cd", "S", "Cd", "S", "Cd", "S", "Cd", "S", "Cd", "S", "Cd", "S", "Cd", "S", "Cd", "S", "Cd", "S", "Cd", "S", "Cd", "S", "Cd", "S", "Cd", "S", "Cd", "Cd", "Cd", "S", "S", "S", "S", "Cd", "S", "S", "Cd", "Cd", "Cd", "S", "S", "S", "Tl", "Tl", "Tl", "S", "Tl", "Tl", "Tl", "Tl", "Tl", "Tl", "Tl", "Tl", "Tl", "Tl", "Tl", "Tl", "Tl", "Tl", "Tl", "Tl", "Tl", "Tl", "Tl", "Tl", "Tl"], "cartesian_positions_angstrom": [[-4.968, 2.572, -17.228], [-11.434, 4.909, -16.826], [-10.82, 1.456, -16.684], [-4.779, 5.908, -16.556], [-8.159, 6.313, -16.862], [-2.023, 4.148, -17.207], [-1.615, 0.823, -16.918], [-8.191, 3.178, -16.328], [-6.476, 1.081, -14.548], [-12.654, 2.687, -14.171], [-3.496, 2.542, -14.098], [-6.343, 4.48, -13.761], [-2.164, 5.691, -14.153], [-10.073, 5.141, -13.529], [-8.435, 0.792, -11.973], [-12.553, 0.292, -11.907], [-4.262, 0.265, -11.86], [-8.36, 3.794, -11.671], [-12.499, 4.132, -11.634], [-4.162, 4.11, -11.622], [-10.502, 3.382, -10.196], [-2.063, 3.401, -10.267], [-10.502, 0.829, -10.161], [-6.202, 3.384, -10.209], [-6.326, 0.831, -10.176], [-2.122, 0.846, -10.194], [-10.424, 4.232, -7.819], [-2.082, 4.229, -7.86], [-6.25, 4.232, -7.829], [-10.433, 0.003, -7.784], [-6.259, 0.005, -7.795], [-2.084, 6.784, -7.821], [-8.335, 3.389, -6.621], [-8.345, 0.842, -6.602], [-4.156, 3.393, -6.626], [-4.17, 0.841, -6.61], [-12.521, 3.395, -6.624], [-12.523, 0.845, -6.602], [-4.17, 0.003, -4.214], [-4.17, 4.226, -4.214], [-12.511, 0.003, -4.214], [-12.511, 4.226, -4.214], [-8.341, 0.003, -4.214], [-8.341, 4.226, -4.214], [-6.256, 3.392, -3.01], [-6.256, 0.837, -3.01], [-2.085, 3.392, -3.01], [-2.085, 0.837, -3.01], [-10.426, 3.392, -3.01], [-10.426, 0.837, -3.01], [-2.085, 0.003, -0.602], [-2.085, 4.226, -0.602], [-10.426, 0.003, -0.602], [-10.426, 4.226, -0.602], [-6.256, 0.003, -0.602], [-6.256, 4.226, -0.602], [-4.17, 3.392, 0.602], [-4.17, 0.837, 0.602], [-12.511, 3.392, 0.602], [-12.511, 0.837, 0.602], [-8.341, 3.392, 0.602], [-8.341, 0.837, 0.602], [-12.511, 0.003, 3.01], [-12.511, 4.226, 3.01], [-8.341, 0.003, 3.01], [-8.341, 4.226, 3.01], [-4.17, 0.003, 3.01], [-4.17, 4.226, 3.01], [-2.085, 3.392, 4.214], [-2.085, 0.837, 4.214], [-10.426, 3.392, 4.214], [-10.426, 0.837, 4.214], [-6.256, 3.392, 4.214], [-6.256, 0.837, 4.214], [-10.403, -0.006, 6.616], [-10.436, 4.222, 6.608], [-6.284, 0.008, 6.623], [-6.277, 4.233, 6.614], [-2.072, 0.005, 6.615], [-2.077, 4.234, 6.612], [-12.513, 3.373, 7.82], [-8.364, 3.38, 7.809], [-4.171, 3.436, 7.799], [-4.175, 0.879, 7.779], [0.017, 0.824, 7.812], [-8.347, 0.825, 7.879], [-8.422, 4.196, 10.203], [0.032, 6.742, 10.189], [-0.003, 4.18, 10.206], [-4.193, 4.293, 10.194], [-4.155, 0.091, 10.162], [-8.348, 6.751, 10.291], [-6.294, 3.398, 11.244], [-6.245, 0.828, 11.544], [-2.061, 0.767, 11.509], [-10.448, 0.602, 11.676], [-10.512, 3.455, 11.97], [-2.075, 3.634, 11.91], [-4.311, 6.043, 13.507], [-6.483, 4.068, 13.79], [-0.158, 0.354, 13.654], [-7.923, 1.611, 13.987], [-9.097, 5.332, 14.174], [-4.09, 2.446, 14.305], [-0.272, 3.796, 14.654], [-8.841, 3.257, 17.056], [-2.154, -0.744, 16.371], [-5.691, 4.189, 16.862], [-2.251, 2.593, 17.121], [-8.352, 6.685, 17.357], [-5.16, 0.69, 17.034], [0.919, 1.546, 16.643], [-11.479, 5.236, 17.231], [-9.579, 4.894, 20.057], [-10.114, 1.446, 19.781], [-3.375, 5.098, 19.209], [-3.759, 1.695, 19.88], [-0.319, 3.684, 19.793], [-0.667, 0.365, 19.493], [-6.425, 6.12, 20.091], [-6.931, 2.635, 19.718]]}}, {"contact_face": "(10-11)", "contact_strains_percent": [0.4, -6.0], "area_angstrom2": 84.8, "formula": "Cd39S45Tl40", "electron_barrier_eV": 0.51, "hole_barrier_eV": 1.65, "interface_energy_J_per_m2": 0.25, "rough_electron_barriers_at_the_semiconductors_upper_and_lower_faces_from_the_field_in_its_middle_eV": [0.81, 0.22], "k_mesh": [4, 4, 1], "largest_force_eV_per_angstrom": 0.054, "relaxation_settled": true, "thickest_mixed_layer_angstrom": 3.3, "contact_atoms": 40, "contact_atoms_over_3.6_angstrom_from_the_semiconductors": 23, "structure_from_the_learned_potential": {"lattice_angstrom": [[4.17, 6.778, 0.0], [-8.341, 6.778, 0.0], [1.967, -1.095, 40.73]], "species": ["Tl", "Tl", "Tl", "Tl", "Tl", "Tl", "Tl", "Tl", "Tl", "Tl", "S", "Tl", "Tl", "S", "Tl", "Tl", "Tl", "Tl", "S", "S", "Cd", "S", "Cd", "S", "S", "S", "Cd", "Cd", "Cd", "Cd", "S", "Cd", "S", "Cd", "S", "Cd", "S", "Cd", "S", "Cd", "S", "Cd", "S", "Cd", "S", "Cd", "S", "Cd", "S", "Cd", "S", "Cd", "S", "Cd", "S", "Cd", "S", "Cd", "S", "Cd", "S", "Cd", "S", "Cd", "S", "Cd", "S", "Cd", "S", "Cd", "S", "Cd", "S", "Cd", "S", "Cd", "S", "Cd", "S", "Cd", "S", "Cd", "S", "S", "S", "S", "Cd", "Cd", "Cd", "Cd", "Cd", "Cd", "S", "S", "S", "Cd", "S", "S", "S", "Tl", "Tl", "Tl", "Tl", "Tl", "S", "Tl", "Tl", "Tl", "Tl", "Tl", "Tl", "Tl", "Tl", "Tl", "Tl", "Tl", "Tl", "Tl", "Tl", "Tl", "Tl", "Tl", "Tl", "Tl"], "cartesian_positions_angstrom": [[-0.488, 9.273, -19.571], [-7.246, 9.005, -18.322], [0.709, 6.224, -19.704], [-5.564, 5.687, -18.958], [-3.022, 5.041, -15.69], [-5.126, 7.666, -16.289], [1.957, 8.068, -17.348], [-0.993, 9.43, -16.301], [-5.079, 11.327, -17.826], [-8.242, 6.708, -15.579], [-7.764, 3.325, -15.485], [0.219, 5.638, -15.785], [-6.047, 4.976, -13.631], [-0.576, 7.61, -13.824], [-2.415, 2.52, -13.563], [-3.341, 8.049, -13.37], [-6.172, 10.289, -13.894], [-0.075, 0.221, -12.085], [0.033, 4.074, -11.553], [-4.13, 4.09, -11.445], [-0.065, 6.593, -11.48], [-4.144, 10.781, -11.671], [-4.182, 6.471, -10.742], [2.011, 7.552, -10.31], [-2.036, 7.546, -10.124], [-6.321, 7.575, -10.225], [-1.974, 3.334, -10.159], [-2.131, 10.117, -10.215], [2.128, 3.392, -10.234], [2.081, 6.757, -7.888], [-2.078, 4.205, -7.797], [-6.313, 6.776, -7.786], [-2.088, 10.988, -7.842], [-2.051, 6.75, -7.684], [2.102, 4.205, -7.842], [-4.181, 3.393, -6.605], [0.044, 7.617, -6.615], [-4.167, 10.166, -6.603], [-4.191, 7.603, -6.632], [0.026, 3.389, -6.603], [-0.046, 0.832, -6.63], [0.0, 6.781, -4.214], [0.0, 4.226, -4.214], [-4.17, 6.781, -4.214], [-4.17, 4.226, -4.214], [0.0, 0.003, -4.214], [-4.17, 11.004, -4.214], [-2.085, 3.392, -3.01], [2.085, 7.615, -3.01], [-2.085, 10.169, -3.01], [-2.085, 7.615, -3.01], [2.085, 3.392, -3.01], [-6.256, 7.615, -3.01], [2.085, 6.781, -0.602], [2.085, 4.226, -0.602], [-2.085, 6.781, -0.602], [-2.085, 4.226, -0.602], [-6.256, 6.781, -0.602], [-2.085, 11.004, -0.602], [0.0, 3.392, 0.602], [0.0, 0.837, 0.602], [-4.17, 3.392, 0.602], [0.0, 7.615, 0.602], [-4.17, 10.169, 0.602], [-4.17, 7.615, 0.602], [0.0, 0.003, 3.01], [-4.17, 11.004, 3.01], [0.0, 6.781, 3.01], [0.0, 4.226, 3.01], [-4.17, 6.781, 3.01], [-4.17, 4.226, 3.01], [2.085, 3.392, 4.214], [-6.256, 7.615, 4.214], [-2.085, 3.392, 4.214], [2.085, 7.615, 4.214], [-2.085, 10.169, 4.214], [-2.085, 7.615, 4.214], [-6.283, 6.756, 6.606], [-2.06, 10.991, 6.627], [2.071, 6.768, 6.612], [2.069, 4.212, 6.631], [-2.034, 6.749, 6.595], [-2.11, 4.206, 6.628], [-4.154, 7.632, 7.693], [0.005, 7.618, 7.839], [-0.014, 0.824, 7.811], [-4.157, 10.19, 7.809], [-0.03, 3.392, 7.836], [-4.174, 3.401, 7.912], [-3.996, 6.67, 9.961], [0.065, 6.775, 10.211], [4.092, 6.673, 10.156], [-0.062, 4.21, 10.228], [-4.168, 4.16, 10.328], [-4.13, 10.918, 10.242], [-6.277, 10.071, 11.18], [-6.188, 7.487, 11.267], [-2.086, 7.451, 11.532], [2.137, 7.47, 11.621], [-2.102, 10.253, 12.074], [-2.05, 3.577, 12.177], [-4.141, 6.298, 13.169], [0.351, 6.352, 13.624], [0.519, 0.912, 13.568], [1.639, 3.662, 13.76], [-0.884, 10.378, 15.386], [-3.76, 8.085, 16.058], [-0.584, 7.487, 17.302], [4.073, 4.429, 14.751], [2.223, 8.433, 15.74], [0.834, 3.396, 16.503], [-2.083, 5.007, 15.95], [2.483, 5.806, 17.787], [0.981, 9.971, 18.6], [-3.738, 6.344, 18.9], [2.923, 2.464, 19.23], [-2.523, 10.256, 18.29], [5.885, 6.657, 16.878], [-0.494, 5.159, 19.533], [-1.775, 8.334, 20.731], [-2.47, 12.57, 20.468], [-0.209, 1.544, 19.102], [-0.459, 5.979, 22.667], [0.362, 2.951, 22.019]]}, "structure_relaxed_in_r2scan": {"lattice_angstrom": [[4.17, 6.778, 0.0], [-8.341, 6.778, 0.0], [1.869, -1.199, 40.83]], "species": ["Tl", "Tl", "Tl", "Tl", "Tl", "Tl", "Tl", "Tl", "Tl", "Tl", "S", "Tl", "Tl", "S", "Tl", "Tl", "Tl", "Tl", "S", "S", "Cd", "S", "Cd", "S", "S", "S", "Cd", "Cd", "Cd", "Cd", "S", "Cd", "S", "Cd", "S", "Cd", "S", "Cd", "S", "Cd", "S", "Cd", "S", "Cd", "S", "Cd", "S", "Cd", "S", "Cd", "S", "Cd", "S", "Cd", "S", "Cd", "S", "Cd", "S", "Cd", "S", "Cd", "S", "Cd", "S", "Cd", "S", "Cd", "S", "Cd", "S", "Cd", "S", "Cd", "S", "Cd", "S", "Cd", "S", "Cd", "S", "Cd", "S", "S", "S", "S", "Cd", "Cd", "Cd", "Cd", "Cd", "Cd", "S", "S", "S", "Cd", "S", "S", "S", "Tl", "Tl", "Tl", "Tl", "Tl", "S", "Tl", "Tl", "Tl", "Tl", "Tl", "Tl", "Tl", "Tl", "Tl", "Tl", "Tl", "Tl", "Tl", "Tl", "Tl", "Tl", "Tl", "Tl", "Tl"], "cartesian_positions_angstrom": [[-0.297, 9.512, -19.408], [-7.112, 8.894, -18.232], [0.538, 6.445, -19.827], [-5.88, 5.675, -18.831], [-2.978, 5.072, -15.931], [-5.022, 7.726, -16.199], [2.072, 7.997, -17.341], [-1.101, 9.371, -16.254], [-5.067, 11.334, -17.913], [-8.211, 6.585, -15.501], [-7.824, 3.576, -15.464], [0.314, 5.545, -15.829], [-5.761, 5.081, -13.845], [-0.554, 7.517, -13.874], [-2.466, 2.542, -13.656], [-3.343, 8.226, -13.321], [-6.252, 10.193, -13.905], [-0.069, 0.105, -12.118], [0.008, 4.051, -11.521], [-4.146, 4.09, -11.419], [-0.084, 6.573, -11.508], [-4.176, 10.775, -11.628], [-4.2, 6.465, -10.706], [1.991, 7.522, -10.323], [-2.046, 7.56, -10.138], [-6.352, 7.552, -10.218], [-2.002, 3.287, -10.161], [-2.151, 10.142, -10.223], [2.117, 3.37, -10.231], [2.071, 6.743, -7.912], [-2.085, 4.207, -7.799], [-6.333, 6.77, -7.789], [-2.095, 10.986, -7.826], [-2.05, 6.756, -7.707], [2.091, 4.193, -7.828], [-4.18, 3.384, -6.609], [0.041, 7.612, -6.61], [-4.174, 10.149, -6.605], [-4.199, 7.592, -6.631], [0.011, 3.379, -6.605], [-0.063, 0.828, -6.625], [0.0, 6.781, -4.214], [0.0, 4.226, -4.214], [-4.17, 6.781, -4.214], [-4.17, 4.226, -4.214], [0.0, 0.003, -4.214], [-4.17, 11.004, -4.214], [-2.085, 3.392, -3.01], [2.085, 7.615, -3.01], [-2.085, 10.169, -3.01], [-2.085, 7.615, -3.01], [2.085, 3.392, -3.01], [-6.256, 7.615, -3.01], [2.085, 6.781, -0.602], [2.085, 4.226, -0.602], [-2.085, 6.781, -0.602], [-2.085, 4.226, -0.602], [-6.256, 6.781, -0.602], [-2.085, 11.004, -0.602], [0.0, 3.392, 0.602], [0.0, 0.837, 0.602], [-4.17, 3.392, 0.602], [0.0, 7.615, 0.602], [-4.17, 10.169, 0.602], [-4.17, 7.615, 0.602], [0.0, 0.003, 3.01], [-4.17, 11.004, 3.01], [0.0, 6.781, 3.01], [0.0, 4.226, 3.01], [-4.17, 6.781, 3.01], [-4.17, 4.226, 3.01], [2.085, 3.392, 4.214], [-6.256, 7.615, 4.214], [-2.085, 3.392, 4.214], [2.085, 7.615, 4.214], [-2.085, 10.169, 4.214], [-2.085, 7.615, 4.214], [-6.283, 6.757, 6.613], [-2.071, 10.992, 6.619], [2.088, 6.752, 6.611], [2.074, 4.203, 6.625], [-2.046, 6.744, 6.599], [-2.112, 4.205, 6.616], [-4.157, 7.631, 7.697], [0.014, 7.607, 7.81], [-0.014, 0.824, 7.818], [-4.155, 10.184, 7.829], [-0.035, 3.388, 7.834], [-4.179, 3.383, 7.896], [-4.022, 6.67, 9.991], [0.09, 6.782, 10.199], [4.112, 6.687, 10.189], [-0.06, 4.219, 10.216], [-4.162, 4.16, 10.286], [-4.142, 10.927, 10.249], [-6.289, 10.047, 11.191], [-6.172, 7.479, 11.298], [-2.07, 7.49, 11.464], [2.134, 7.488, 11.618], [-2.062, 10.287, 12.054], [-2.063, 3.578, 12.161], [-4.006, 6.445, 13.286], [0.305, 6.308, 13.614], [0.514, 0.865, 13.62], [1.481, 3.609, 13.733], [-0.879, 10.473, 15.408], [-3.803, 8.077, 16.302], [-0.65, 7.624, 17.044], [4.028, 4.387, 14.662], [2.305, 8.491, 15.777], [1.277, 3.244, 16.574], [-1.963, 4.883, 16.256], [2.476, 5.884, 17.836], [0.94, 9.885, 18.77], [-3.895, 6.252, 19.077], [3.121, 2.392, 19.57], [-2.598, 10.534, 18.197], [5.857, 6.647, 16.82], [-0.534, 5.222, 19.47], [-1.762, 8.52, 20.568], [-2.724, 12.619, 20.567], [-0.185, 1.698, 19.094], [-0.743, 6.052, 22.487], [0.499, 2.854, 22.202]]}}], "notes_on_the_results": {"notes": ["in cells 1, 2 and 3 the two interfaces together are rich in the semiconductor's anions, as the search could choose among a face's endings and add atoms; a real contact with fewer to draw on could have another barrier", "in all of its cells the two crystals have mixed, so the interface isn't abrupt: the barrier there is that of the mixed layer found, and not of the contact's own crystal and face, and the interface energy includes the heat of that reaction, as far as this thin cell and short search let it go", "the search could add or remove atoms at the chemical potentials given, as if from a reservoir, and the interface energy includes what that gained; had the two crystals been their only source, with pure elements left over, the same cells would give 0.71 J/m², or less if those elements reacted in turn", "in cells 2 and 3 the thin contact has sheared, changed its structure or lost its order, as most atoms in its middle have left its crystal's sites, and the interface energy includes what that gained", "the calculated gap is 0.2 to 0.4 eV narrower than the measured one"]}, "run_times": ["structure search with the learned potential PET-MAD, 3 runs (121 to 130 atoms): 674 to 794 s each on 16 vCPUs (AMD EPYC).", "r²SCAN relaxation in our DFT code, 3 runs (121 to 130 atoms): 246 to 620 s each on 16 vCPUs (Intel Xeon).", "r²SCAN single point in our DFT code (130 atoms): 740 s on 16 vCPUs (Intel Xeon).", "r²SCAN single point in our DFT code, 2 runs (121 to 124 atoms): 87 to 464 s each on 16 vCPUs (AMD EPYC)."]}